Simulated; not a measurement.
{"formula": "IrSi3As2", "space_group": "P1", "property": "electric field gradients and quadrupole couplings", "method": {"name": "r²SCAN", "program": "dft", "known_error": "These runs use's own PAW data, which differ from the ground state's."}, "notes": ["The gradients are for atoms at rest. Vzz is the tensor's principal value of largest size. A coupling is the size of eQVzz/h, for the isotope's tabulated quadrupole moment Q (Stone, IAEA, INDC(NDS)-0833, 2021). A site's number counts its element's sites in the structure's order.", "Spin–orbit coupling is left out, which can move the gradients at and beside Ir. In our tests it moved some heavy elements' by next to nothing, and Bi's in Bi₂Se₃ by over half."], "structure": {"cell": {"a": 5.238, "b": 5.674, "c": 7.8, "alpha": 95.21, "beta": 93.18, "gamma": 109.23}, "sites": [["Ir", "1a", 0, 0, 0], ["Ir", "1a", 0.1196, 0.2443, 0.3828], ["Si", "1a", 0.1813, 0.7379, 0.8231], ["Si", "1a", 0.3413, 0.0176, 0.2135], ["Si", "1a", 0.4602, 0.2862, 0.6214], ["Si", "1a", 0.7108, 0.6155, 0.0764], ["Si", "1a", 0.7798, 0.2522, 0.1608], ["Si", "1a", 0.8189, 0.8866, 0.481], ["As", "1a", 0.3138, 0.3953, 0.891], ["As", "1a", 0.428, 0.6596, 0.2976], ["As", "1a", 0.6249, 0.975, 0.7415], ["As", "1a", 0.9145, 0.5299, 0.5617]], "relaxed_in": "r²SCAN", "starting_structure": "a calculated one from the Alexandria database"}, "values": {"sites": {"Ir1": {"Vzz_1e21_V_per_m2": 25.4, "asymmetry": 0.14, "Vzz_axis": "at 25° to its shortest bond (to Si)", "isotope": "191Ir", "quadrupole_coupling_size_MHz": 502, "highest_NQR_line_MHz": 252}, "Ir2": {"Vzz_1e21_V_per_m2": 20.3, "asymmetry": 0.46, "Vzz_axis": "at 89° to its shortest bond (to Si)", "isotope": "191Ir", "quadrupole_coupling_size_MHz": 401, "highest_NQR_line_MHz": 208}, "Si1": {"Vzz_1e21_V_per_m2": -4.63, "asymmetry": 0.33}, "Si2": {"Vzz_1e21_V_per_m2": -4.93, "asymmetry": 0.18}, "Si3": {"Vzz_1e21_V_per_m2": -3.74, "asymmetry": 0.66}, "Si4": {"Vzz_1e21_V_per_m2": -5.3, "asymmetry": 0.45}, "Si5": {"Vzz_1e21_V_per_m2": 6.87, "asymmetry": 0.44}, "Si6": {"Vzz_1e21_V_per_m2": -5.1, "asymmetry": 0.38}, "As1": {"Vzz_1e21_V_per_m2": 5.05, "asymmetry": 0.72, "isotope": "75As", "quadrupole_coupling_size_MHz": 38.0, "highest_NQR_line_MHz": 20.6}, "As2": {"Vzz_1e21_V_per_m2": -1.82, "asymmetry": 0.32, "isotope": "75As", "quadrupole_coupling_size_MHz": 13.7, "highest_NQR_line_MHz": 6.97}, "As3": {"Vzz_1e21_V_per_m2": 4.52, "asymmetry": 0.76, "isotope": "75As", "quadrupole_coupling_size_MHz": 34.0, "highest_NQR_line_MHz": 18.6}, "As4": {"Vzz_1e21_V_per_m2": -3.69, "asymmetry": 0.12, "isotope": "75As", "quadrupole_coupling_size_MHz": 27.7, "highest_NQR_line_MHz": 13.9}}}, "ground_state": {"method": "r²SCAN", "program": "dft", "energy_above_hull_meV_per_atom": 75, "magnetic_order": "none"}, "notes_on_the_results": {"notes": ["By Löwdin's projections in the DFT code, Ir1's d orbitals hold 8.09 electrons, and dxy + dx²−y² − (dxz + dyz)/2 − dz² is +0.04, with z along the axis of Vzz; Ir2's d orbitals hold 8.08 electrons, and dxy + dx²−y² − (dxz + dyz)/2 − dz² is +0.04, with z along the axis of Vzz. These counts move charge from anions to cations, so they compare only between sites with like neighbours, and to about 0.03 electron. A positive imbalance makes Vzz more positive, but uneven p orbitals, which aren't counted, often outweigh it.", "The gradient at Ir1 and Ir2 is less sure than the known error says.", "The remaining notes are on the crystal's structure and ground state.", "At its size, the gap in r²SCAN is typically 20 to 40% too narrow, by our tests, and can be under half the real one."]}, "run_times": {"this_property": ["r²SCAN single point with electric field gradients (12 atoms, 196 k-points): 78 s on 4 vCPUs (Intel Xeon).", "r²SCAN single point (12 atoms, 196 k-points): 20 s on 16 vCPUs (AMD EPYC).", "Together these used 11 vCPU-minutes."]}}